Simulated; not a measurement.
{"formula": "Am2GeMoO8", "space_group": "I-4", "property": "electric field gradients and quadrupole couplings", "method": {"name": "r²SCAN", "program": "dft", "known_error": "In our tests on 74 crystals, none a known magnet or with a U, 83 quadrupole couplings lay typically 10% from the measured ones, but small ones can be far off, and in four salts with nearly degenerate d orbitals Fe's Mössbauer splittings were mostly 1.6 to 3 times too large."}, "notes": ["The gradients are for atoms at rest. Vzz is the tensor's principal value of largest size. A coupling is the size of eQVzz/h, for the isotope's tabulated quadrupole moment Q (Stone, IAEA, INDC(NDS)-0833, 2021). A site's number counts its element's sites in the structure's order.", "Spin–orbit coupling is left out, which can move the gradients at and beside Am. In our tests it moved some heavy elements' by next to nothing, and Bi's in Bi₂Se₃ by over half.", "The gradients are those of the magnetic state, whose order, uneven filling of the orbitals or slight distortion can give a site a gradient or an asymmetry that the structure's symmetry forbids. Where it makes a site's atoms differ, the largest is given. An NQR line leaves out the hyperfine field of that order, which would split it.", "The remaining notes are on the crystal's structure and ground state.", "Nearly all the compounds of Am from which the hull is built are copies of like elements' compounds, so a missing competing phase is likelier than usual.", "A partly filled 5f shell has several states in r²SCAN, and a calculation can end in one that is up to 0.1 eV per atom above the lowest, with another gap and another ranking of the magnetic orders. In our tests against measurement, r²SCAN bound trivalent americium too weakly, by about 0.8 eV for each Am atom, and tetravalent by 0.4. So it can make americium divalent where it really isn't.", "The ground state's moments on americium are the spins alone, without the orbital moments that spin–orbit coupling brings. In trivalent americium, the usual kind, the orbital moment cancels the spin, so americium may really have no moment.", "r²SCAN puts the filled 5f levels of americium too high and the empty ones too low, so the real gap may be much wider than r²SCAN's, as it was by 1.5 to 2 eV in our tests of three dioxides.", "With spin–orbit coupling a gap in r²SCAN is usually too narrow, so it needn't be nearer the real one than the gap without.", "r²SCAN can choose the wrong magnetic order, or give one to a crystal that really has none."], "caution": "The crystal's structure or ground state is in some doubt; see the notes after the results.", "values": {"sites": {"Am1": {"Vzz_1e21_V_per_m2": null}, "Am2": {"Vzz_1e21_V_per_m2": null}, "Ge": {"Vzz_1e21_V_per_m2": 2.32, "asymmetry": 0.0, "isotope": "73Ge", "quadrupole_coupling_size_MHz": 11.0, "highest_NQR_line_MHz": 1.83}, "Mo": {"Vzz_1e21_V_per_m2": 9.86, "asymmetry": 0.0, "isotope": "95Mo", "quadrupole_coupling_size_MHz": 5.25, "highest_NQR_line_MHz": 1.57}, "O1": {"Vzz_1e21_V_per_m2": 3.53, "asymmetry": 0.33, "Vzz_axis": "towards a neighbouring Mo", "isotope": "17O", "quadrupole_coupling_size_MHz": 2.19, "highest_NQR_line_MHz": 0.643}, "O2": {"Vzz_1e21_V_per_m2": 9.25, "asymmetry": 0.22, "Vzz_axis": "towards a neighbouring Ge", "isotope": "17O", "quadrupole_coupling_size_MHz": 5.73, "highest_NQR_line_MHz": 1.7}}}, "structure": {"cell": {"a": 5.207, "c": 11.297}, "sites": [["Am", "2a", 0, 0, 0], ["Am", "2c", 0, 0.5, 0.25], ["Ge", "2b", 0, 0, 0.5], ["Mo", "2d", 0, 0.5, 0.75], ["O", "8g", 0.1504, 0.2487, 0.8323], ["O", "8g", 0.161, 0.7635, 0.4134]], "relaxed_in": "r²SCAN", "starting_structure": "a guess, made by putting other elements into another crystal's structure, with its cell estimated from like compounds, by learned potentials and a fit to DFT's volumes"}, "ground_state": {"method": "r²SCAN", "program": "dft", "energy_above_hull_meV_per_atom": 0, "magnetic_order": "ferromagnetic", "kind_of_order_is_decided_in_this_method": false}, "notes_on_the_results": {"notes": ["In 10²¹ V/m², Vzz comes out as −3.9 (asymmetry 0.00) at Am1 and −22.4 (asymmetry 0.00) at Am2. That isn't given as a value, since the f shell may be partly filled, and this calculation can't be relied on for which of its orbitals are filled.", "By Löwdin's projections, O1's p orbital along the axis of Vzz holds 1.51 electrons, and the two across it 1.63 each on average; O2's p orbital along the axis of Vzz holds 1.52 electrons, and the two across it 1.74 each on average. These counts move charge from anions to cations, so they compare only between sites with like neighbours, and to about 0.03 electron. In our tests such counts followed large changes of a gradient, but not always those of about 10%.", "The remaining notes are on the crystal's structure and ground state.", "The magnetic order is undecided, since the lowest states are too close to rank with confidence.", "The gap depends on the order: in r²SCAN and on the same k-points, another state, with opposed spins and no net moment, has a gap that is 0.28 eV wider."]}, "run_times": {"this_property": ["r²SCAN single point with electric field gradients (12 atoms, 256 k-points, spin-polarised): 63 s on 4 vCPUs (Intel Xeon).", "r²SCAN single point (12 atoms, 256 k-points, spin-polarised): 3.1 min on 4 vCPUs (Intel Xeon).", "Together these used 17 vCPU-minutes."]}}